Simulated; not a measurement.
{"material": "amorphous SiO₂/largely crystalline HfO₂ with an oxide layer of 50% La and 50% Pm", "family": "dipole layers between amorphous silica and largely crystalline hafnia", "design": {"dopant": "La", "codopant": "Pm", "share": 50}, "added_cations_1e14_per_cm2": {"La": 3.63, "Pm": 3.63}, "method": "Learned potentials made this structure. NEP89 quenched the two films, and PET-MAD relaxed them, and then, with every mass set to 25 u, melted the middle of the stack at 5000 K, held it at 3200 K for 4.5 ps, cooled it to 1400 K in 9 ps and then to 100 K, and relaxed it. r²SCAN in our DFT code at 500 eV (PAW, Γ point, dipole correction) then relaxed it for up to 12 steps, towards 0.12 eV/Å. Atoms tagged 0 stayed where the potentials put them, and those tagged 2 moved as one body. The undoped stacks' and crystalline oxides' values were calculated beforehand in our DFT code, with the same PAW files. A threshold shift is the vacuum step of a blank, which is the same stack with a layer of HfO₂, less this stack's. The learned potential is poor for open 4f shells, so it melted La in place of Pm, and only the DFT relaxation tells the two apart. There Pm is trivalent, with its 4f electrons held in the core, so their levels are left out of the gap.", "check_against_measurements": "This method missed its check: for six elements, differences between mean shifts were 0.32 V off, where 0.25 was allowed and predicting no change gives 0.44. That supports a large change's direction, and not its size. The other quantities are unchecked. No measured shift was compared for Pm.", "limits": "There is no silicon channel, gate metal or fixed charge, and the layer was put at the interface by hand. The potentials have no explicit long-range electrostatics. PET-MAD's energies favour large dipoles more than r²SCAN's do, so it probably exaggerates differences between layers. The slab's free faces can set its gap. The melt's height is fixed by an assumed volume for each oxide, which the added thickness mostly repeats.", "note": "This is one small glass. Its step scatters from glass to glass by 0.6 to 1.2 V, depending on the layer, so only the mean of many is a prediction. A state's shares are as our DFT code divides it among the atoms, and another division would give other shares.", "caution": "Some of these results are doubtful; see the notes after them.", "zero_of_the_shifts": "The blank only adds HfO₂ to HfO₂, which should shift nothing, yet its vacuum step lies 0.26 ± 0.05 V from that of the stack with no layer, for an unknown cause. So the zero of these shifts is unsure by about that much, and those from the blank were mostly more negative than the measured ones.", "threshold_shift_of_all_cells_V": {"mean": -0.675, "standard_error": 0.064, "cells": 128, "mean_from_the_stack_with_no_layer": -0.411}, "r2SCAN": {"vacuum_step_hafnia_less_silica_eV": -0.621, "slab_gap_eV": 4.362, "highest_filled_state_shares": {"O": 0.95, "Si": 0.02, "Hf": 0.01, "Pm": 0.0, "La": 0.01}, "lowest_empty_state_shares": {"O": 0.43, "Si": 0.0, "Hf": 0.55, "Pm": 0.01, "La": 0.01}, "threshold_shift_V": -1.201, "largest_force_left_eV_per_angstrom": 0.103, "dopants": {"La": {"effective_coordination_number": 5.19, "oxygen_bond_angstrom": 2.425, "share_of_its_oxygens_on_Si": 0.38, "share_of_its_oxygens_on_Hf": 0.69}, "Pm": {"effective_coordination_number": 5.89, "oxygen_bond_angstrom": 2.418, "share_of_its_oxygens_on_Si": 0.52, "share_of_its_oxygens_on_Hf": 0.61}}, "Si_O_Si_bridges": 40, "oxygens_on_one_Si": 16, "O_O_bonds": 0}, "structure_from_the_learned_potentials": {"cell_angstrom": [10.5, 10.5, 29.0], "elements": "O O Si O O O O O O Si Si Si Si O O Si O Si O O O Si Si O O Si O O Si O O O O Si O Si Si O O Si O O O O O O O O Si O O O Si O O O O Si Si Si Si O Si Si O O O O O Si O O Hf O O Hf O Hf Hf O O O Hf Hf O O Hf O Hf O Hf O O O Hf O Hf O O O O O Hf O O O O O O O O O O O O O O O O Hf O O Hf Hf O O O Hf O O Hf Hf O O O Hf O O Hf Hf O Hf Hf Hf Pm La Pm O La La O Pm O O O O O O O O La Pm O O", "tags": "11001001010010001110111011101010100111100110100101100101011000010011101021212121212121112222221211111221222211121111211111121122221122221221212211111111111111111111", "positions_angstrom": [[9.951, 8.543, 12.539], [4.27, 8.488, 9.634], [0.344, 5.976, 5.943], [9.718, 9.804, 5.132], [8.415, 0.82, 14.485], [4.152, 6.838, 7.63], [7.251, 0.693, 5.016], [9.201, 4.144, 10.585], [0.529, 8.757, 7.25], [7.47, 0.47, 10.806], [0.458, 9.596, 8.622], [3.5, 6.407, 6.203], [5.256, 5.378, 16.424], [6.832, 5.11, 6.493], [0.654, 3.058, 7.675], [5.507, 4.121, 6.361], [6.739, 10.418, 9.48], [9.273, 8.407, 11.06], [7.859, 5.625, 8.846], [6.113, 8.684, 7.635], [10.466, 4.666, 13.544], [4.026, 3.442, 9.018], [8.216, 5.419, 10.402], [4.323, 5.068, 5.746], [3.119, 9.065, 11.924], [2.841, 8.532, 10.435], [1.774, 2.956, 13.882], [5.189, 3.599, 7.869], [1.282, 2.047, 8.735], [5.562, 2.706, 5.489], [3.074, 4.763, 9.257], [8.28, 10.356, 7.219], [6.705, 0.944, 12.113], [6.818, 10.139, 7.902], [4.544, 0.043, 5.099], [1.536, 4.456, 13.231], [4.634, 0.706, 16.263], [4.307, 5.768, 11.385], [9.811, 9.005, 9.639], [5.759, 1.071, 5.653], [3.595, 9.379, 7.25], [1.945, 4.604, 11.65], [6.831, 5.136, 11.166], [9.48, 6.137, 6.873], [5.015, 5.671, 18.024], [8.721, 3.647, 7.223], [3.735, 7.748, 5.241], [1.786, 9.39, 9.573], [0.486, 8.895, 5.616], [0.646, 2.374, 10.175], [8.831, 6.849, 10.905], [1.92, 6.02, 6.421], [4.563, 8.34, 8.054], [8.565, 1.53, 10.203], [1.916, 9.595, 5.171], [4.89, 3.354, 10.407], [0.292, 7.362, 5.047], [2.835, 5.528, 10.669], [5.382, 4.488, 11.497], [8.717, 0.44, 5.748], [3.476, 9.358, 5.622], [0.119, 4.393, 5.464], [10.071, 3.192, 6.458], [9.66, 2.589, 10.814], [9.642, 1.796, 5.746], [0.574, 0.648, 8.246], [2.209, 7.004, 10.51], [2.923, 2.226, 8.776], [4.76, 9.645, 16.742], [8.234, 5.179, 7.36], [8.056, 9.492, 11.419], [5.866, 0.78, 7.249], [6.689, 5.888, 22.458], [6.436, 8.692, 14.152], [4.94, 7.002, 22.166], [8.691, 4.389, 16.432], [6.688, 4.515, 23.93], [4.937, 4.791, 19.836], [1.442, 3.224, 23.558], [10.034, 5.839, 16.149], [3.191, 4.515, 23.928], [6.812, 0.499, 20.316], [8.44, 8.475, 23.553], [2.824, 1.598, 18.729], [1.443, 9.73, 21.971], [0.776, 8.094, 16.68], [8.201, 4.607, 19.718], [1.573, 10.465, 18.186], [3.189, 5.888, 22.455], [3.189, 9.765, 23.93], [10.19, 0.642, 22.454], [10.19, 4.518, 23.93], [3.19, 2.074, 23.984], [6.69, 7.324, 23.982], [1.469, 9.462, 19.929], [1.441, 4.479, 21.974], [10.302, 6.855, 18.032], [10.188, 5.199, 20.12], [8.274, 0.489, 18.171], [4.414, 4.133, 15.923], [1.3, 2.925, 18.572], [8.438, 4.48, 21.975], [8.44, 3.224, 23.557], [8.486, 5.85, 18.177], [10.19, 2.076, 23.982], [3.189, 7.324, 23.98], [4.94, 1.753, 22.167], [10.19, 7.327, 23.981], [4.458, 0.747, 14.625], [8.929, 8.648, 15.227], [0.653, 7.762, 19.586], [8.438, 9.729, 21.97], [2.617, 8.588, 14.622], [8.996, 8.512, 18.12], [6.493, 8.725, 19.073], [6.425, 3.339, 19.736], [8.439, 7.004, 22.166], [6.025, 1.571, 16.552], [6.712, 5.8, 20.368], [6.764, 1.768, 18.492], [3.196, 5.759, 20.379], [4.863, 0.936, 18.735], [8.115, 9.569, 13.658], [6.69, 0.639, 22.457], [1.623, 5.646, 17.997], [3.043, 0.448, 20.405], [10.189, 9.768, 23.923], [1.441, 8.474, 23.554], [4.94, 9.726, 21.972], [1.441, 1.756, 22.167], [8.35, 9.679, 19.697], [1.641, 4.574, 19.708], [4.941, 4.477, 21.972], [6.691, 2.074, 23.983], [6.69, 9.765, 23.928], [4.94, 8.472, 23.556], [3.534, 3.377, 19.494], [8.44, 1.755, 22.166], [3.19, 0.639, 22.458], [9.979, 2.448, 14.26], [1.44, 7.004, 22.165], [4.967, 9.75, 19.83], [10.189, 5.89, 22.458], [4.941, 3.223, 23.556], [6.317, 2.276, 14.09], [0.362, 7.187, 14.447], [2.433, 0.276, 13.596], [8.23, 3.27, 18.077], [4.298, 7.512, 13.581], [3.049, 7.992, 17.134], [4.753, 6.843, 15.803], [2.086, 3.844, 16.265], [5.335, 3.977, 12.979], [10.346, 3.071, 16.164], [0.558, 0.659, 14.728], [10.171, 10.492, 20.283], [8.225, 3.467, 14.713], [3.404, 8.618, 19.355], [6.856, 5.447, 16.113], [9.825, 2.138, 12.319], [10.141, 10.349, 16.692], [6.958, 8.01, 16.696], [2.316, 5.638, 14.082], [3.28, 1.562, 16.742]]}, "structure_after_r2SCAN": {"cell_angstrom": [10.5, 10.5, 29.0], "elements": "O O Si O O O O O O Si Si Si Si O O Si O Si O O O Si Si O O Si O O Si O O O O Si O Si Si O O Si O O O O O O O O Si O O O Si O O O O Si Si Si Si O Si Si O O O O O Si O O Hf O O Hf O Hf Hf O O O Hf Hf O O Hf O Hf O Hf O O O Hf O Hf O O O O O Hf O O O O O O O O O O O O O O O O Hf O O Hf Hf O O O Hf O O Hf Hf O O O Hf O O Hf Hf O Hf Hf Hf Pm La Pm O La La O Pm O O O O O O O O La Pm O O", "tags": "11001001010010001110111011101010100111100110100101100101011000010011101021212121212121112222221211111221222211121111211111121122221122221221212211111111111111111111", "positions_angstrom": [[10.009, 8.48, 12.479], [4.29, 8.497, 9.633], [0.344, 5.976, 5.943], [9.718, 9.804, 5.132], [8.55, 0.728, 14.431], [4.152, 6.838, 7.63], [7.251, 0.693, 5.016], [9.278, 4.106, 10.497], [0.529, 8.757, 7.25], [7.532, 0.448, 10.794], [0.458, 9.596, 8.622], [3.5, 6.407, 6.203], [5.473, 5.196, 16.326], [6.832, 5.11, 6.493], [0.654, 3.058, 7.675], [5.507, 4.121, 6.361], [6.758, 10.42, 9.478], [9.293, 8.365, 11.018], [7.843, 5.597, 8.846], [6.113, 8.684, 7.635], [10.609, 4.574, 13.457], [4.051, 3.45, 9.038], [8.267, 5.363, 10.384], [4.323, 5.068, 5.746], [3.174, 9.237, 11.884], [2.878, 8.57, 10.459], [1.928, 2.759, 13.842], [5.189, 3.599, 7.869], [1.303, 2.046, 8.727], [5.562, 2.706, 5.489], [3.144, 4.795, 9.314], [8.28, 10.356, 7.219], [6.795, 0.971, 12.089], [6.818, 10.139, 7.902], [4.544, 0.043, 5.099], [1.682, 4.293, 13.291], [4.9, 0.428, 16.121], [4.478, 5.726, 11.436], [9.802, 8.992, 9.604], [5.759, 1.071, 5.653], [3.595, 9.379, 7.25], [2.156, 4.565, 11.744], [6.94, 5.038, 11.22], [9.48, 6.137, 6.873], [5.124, 5.433, 17.915], [8.721, 3.647, 7.223], [3.735, 7.748, 5.241], [1.783, 9.326, 9.554], [0.486, 8.895, 5.616], [0.709, 2.359, 10.181], [8.876, 6.806, 10.856], [1.92, 6.02, 6.421], [4.563, 8.34, 8.054], [8.658, 1.466, 10.173], [1.916, 9.595, 5.171], [4.946, 3.317, 10.394], [0.292, 7.362, 5.047], [2.984, 5.527, 10.759], [5.488, 4.384, 11.529], [8.717, 0.44, 5.748], [3.476, 9.358, 5.622], [0.119, 4.393, 5.464], [10.071, 3.192, 6.458], [9.714, 2.56, 10.799], [9.642, 1.796, 5.746], [0.574, 0.648, 8.246], [2.347, 7.013, 10.681], [2.941, 2.248, 8.758], [5.054, 9.36, 16.554], [8.234, 5.179, 7.36], [8.083, 9.446, 11.397], [5.866, 0.78, 7.249], [6.952, 5.491, 22.35], [6.678, 8.536, 14.115], [5.203, 6.604, 22.059], [8.878, 4.215, 16.384], [6.951, 4.118, 23.822], [5.18, 4.479, 19.704], [1.704, 2.827, 23.45], [9.935, 5.862, 15.974], [3.454, 4.118, 23.821], [7.058, 0.157, 20.212], [8.703, 8.078, 23.446], [3.099, 1.268, 18.601], [1.706, 9.333, 21.864], [1.02, 7.828, 16.526], [8.467, 4.225, 19.653], [1.902, 10.09, 18.061], [3.452, 5.491, 22.348], [3.452, 9.368, 23.822], [10.453, 0.244, 22.346], [10.453, 4.121, 23.823], [3.453, 1.677, 23.877], [6.953, 6.927, 23.875], [1.764, 9.114, 19.826], [1.704, 4.082, 21.866], [10.538, 6.581, 17.865], [10.468, 4.827, 20.099], [8.53, 0.185, 18.076], [4.761, 3.872, 15.807], [1.544, 2.554, 18.447], [8.701, 4.082, 21.868], [8.703, 2.827, 23.45], [8.826, 5.482, 18.181], [10.453, 1.679, 23.874], [3.452, 6.927, 23.873], [5.203, 1.356, 22.06], [10.453, 6.93, 23.874], [4.724, 0.532, 14.482], [9.114, 8.559, 15.201], [1.068, 7.396, 19.358], [8.701, 9.332, 21.862], [2.849, 8.551, 14.556], [9.246, 8.19, 18.043], [6.743, 8.432, 18.875], [6.642, 2.997, 19.615], [8.702, 6.607, 22.059], [6.265, 1.32, 16.42], [6.978, 5.433, 20.257], [7.009, 1.46, 18.36], [3.426, 5.384, 20.27], [5.118, 0.592, 18.581], [8.336, 9.477, 13.635], [6.952, 0.242, 22.35], [1.789, 5.239, 17.772], [3.312, 0.122, 20.29], [10.452, 9.37, 23.816], [1.704, 8.078, 23.446], [5.202, 9.329, 21.865], [1.704, 1.359, 22.059], [8.59, 9.357, 19.583], [1.869, 4.237, 19.548], [5.204, 4.08, 21.864], [6.954, 1.677, 23.876], [6.954, 9.368, 23.821], [5.203, 8.075, 23.449], [3.805, 3.071, 19.258], [8.703, 1.358, 22.059], [3.452, 0.242, 22.35], [10.099, 2.279, 14.248], [1.702, 6.607, 22.058], [5.246, 9.431, 19.719], [10.452, 5.493, 22.35], [5.204, 2.826, 23.448], [6.47, 2.158, 14.082], [0.496, 6.971, 14.336], [2.628, 0.187, 13.646], [8.458, 2.951, 17.963], [4.589, 7.626, 13.544], [3.272, 7.707, 17.05], [4.962, 6.635, 15.66], [2.426, 3.543, 16.17], [5.435, 3.774, 12.967], [10.604, 3.12, 16.028], [0.69, 0.517, 14.7], [10.44, 10.111, 20.148], [8.335, 3.295, 14.715], [3.707, 8.292, 19.26], [7.081, 5.395, 16.13], [9.846, 2.13, 12.309], [10.424, 10.069, 16.672], [7.207, 7.811, 16.532], [2.417, 5.346, 14.324], [3.521, 1.271, 16.588]]}, "notes_on_the_results": {"known_limit": "Where our DFT code holds a lanthanide's 4f shell in the core, it uses pslibrary's PAW files with an added f projector. That projector was set by agreement with VASP, so a repeat in VASP isn't wholly independent. "}, "run_times": ["melt and quench of 2 cells with the learned potential PET-MAD, 64 runs (164 atoms): 2,078 to 4,706 s each on 4 vCPUs (AMD EPYC, Intel Xeon).", "r²SCAN relaxation in our DFT code, 128 runs (164 atoms): 149 to 1,070 s each on 16 vCPUs (AMD EPYC, Intel Xeon).", "HSE06 single point in our DFT code, 4 runs (164 atoms): 526 to 915 s each on 16 vCPUs (AMD EPYC, Intel Xeon)."]}